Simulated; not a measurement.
{"material": "amorphous B₅₈Al₂₀Ti₁₂Si₁₀ oxide", "family": "silicate glasses and oxynitrides", "design": {"base": "B", "second": "Al", "second_percent": 20, "third": "Si", "third_percent": 10, "fourth": "Ti", "fourth_percent": 12, "nitrogen": 0}, "nominal_atomic_percent": {"Al": 7.66, "B": 22.22, "O": 61.69, "Si": 3.83, "Ti": 4.6}, "method": "One cell of this glass, which learned potentials quenched from the melt and DFT then relaxed. One cell's values scatter about the glass's. Springs kept the hot anions from pairing. So fast a quench leaves more disorder than a real glass has, and the composition may really crystallise or unmix. VASP then calculated the cells in r²SCAN+rVV10 at one k-point, without spin. A cell counts as relaxed if no force is over 0.15 eV/Å. A learned potential proposes how the ions follow a strain or a field, and directions in which it slides are pinned. That can leave one cell's modulus a fifth too high. The moduli are Voigt's averages, an upper bound. Neighbours are counted within 1.32 times the cation's usual distance to its three nearest anions, and their means are over the cations. The mean bond length averages each kind of bond's median. The formation energy is from the elements' crystals and molecules, whose runs had their own cutoff and k-meshes, with no correction. The electrons' responses are plain r²SCAN's. The spectrum is of independent electrons on a finer mesh, with the empty bands raised by HSE06's shift. Tauc's line is fitted where α is 30,000 to 200,000 per cm, and no gap is given where it ends well below the cells' lowest transitions. The index is at 633 nm, from ε∞ in a finite field, with that spectrum's dispersion.", "check_against_measurements": {"summary": "Against measurements on dense films and bulk glasses of oxides and oxynitrides, this method's mean error, and its root-mean-square error in a change, were: density 1% low and 5% (45 cases); Young's modulus 18% low and 21% (29 cases); index 1% high and 3% (34 cases); dielectric constant κ 3% low and 37% (76 cases); Tauc gap 13% low and 23% (31 cases, and 1 with no value). Over amorphous materials of all sorts, they were 1% high and 2% for 50 bond lengths, and 1% high and 13% for 53 coordination numbers. No formation energy or thermal conductivity was compared.", "properties": {"density": {"bar": "met", "least_change_taken_as_resolved": "12%"}, "Young's modulus": {"bar": "missed, with an error in a change of 21% (23% among films), against a bar of 11% and 64% for predicting no change", "least_change_taken_as_resolved": "26%"}, "refractive index": {"bar": "missed, with an error in a change of 4.1% among films, against a bar of 3.5% and 19% for predicting no change", "least_change_taken_as_resolved": "7%"}, "dielectric constant κ": {"bar": "missed, with an error in a change of 37% (45% among films), against a bar of 15% and 90% for predicting no change", "least_change_taken_as_resolved": "57%"}, "Tauc gap": {"bar": "missed, with an error in a change of 23%, against a bar of 9% and 39% for predicting no change", "least_change_taken_as_resolved": "26%"}, "mean bond length": {"bar": "missed, with an error in a change of 2.7% among films, against a bar of 2% and 22% for predicting no change", "least_change_taken_as_resolved": "4%"}, "mean coordination number": {"bar": "missed, with an error in a change of 13% (15% among films), against a bar of 10% and 69% for predicting no change", "least_change_taken_as_resolved": "17%"}}}, "atoms_in_the_cell": {"Al": 7, "B": 23, "O": 63, "Si": 4, "Ti": 5}, "density_g_per_cm3": 2.318, "youngs_modulus_gpa": 29.738, "mean_coordination": 3.615, "mean_bond_length_angstrom": 1.567, "formation_energy_ev_per_atom": -2.755, "static_dielectric_constant": 5.321, "refractive_index": 1.606, "tauc_gap_ev": 4.634, "bulk_modulus_gpa": 27.225, "shear_modulus_gpa": 11.282, "electronic_dielectric_constant": 2.526, "hse06_gap_between_levels_at_gamma_ev": 4.728, "failures": [], "structure_from_the_learned_potential": {"cubic_cell_side_angstrom": 10.859, "positions_angstrom": {"Al": [[1.595, 4.83, 9.04], [4.467, 7.976, 4.552], [0.828, 7.887, 9.552], [2.387, 0.253, 8.778], [1.125, 6.859, 6.764], [8.832, 8.735, 1.956], [0.393, 3.835, 1.072]], "B": [[5.584, 7.336, 7.337], [0.564, 0.327, 0.15], [0.121, 5.955, 3.12], [5.509, 3.685, 0.081], [9.73, 7.133, 4.965], [9.871, 3.956, 9.64], [10.673, 9.25, 3.252], [2.155, 9.175, 3.539], [7.815, 3.155, 10.588], [5.174, 4.961, 2.004], [9.041, 10.489, 10.55], [6.381, 7.172, 9.674], [10.577, 1.531, 2.127], [4.769, 1.532, 9.884], [1.266, 8.313, 1.462], [2.621, 8.918, 7.714], [0.422, 1.026, 6.636], [6.584, 6.914, 1.291], [7.198, 0.82, 9.675], [6.819, 1.694, 4.423], [8.158, 8.513, 6.12], [4.631, 9.656, 6.663], [6.367, 4.944, 7.043]], "O": [[3.385, 1.618, 3.022], [5.521, 7.606, 8.66], [10.738, 7.487, 5.793], [6.784, 3.506, 0.55], [7.852, 2.033, 9.859], [9.975, 7.943, 9.387], [9.75, 3.573, 8.355], [7.744, 7.482, 1.628], [1.817, 0.489, 10.48], [8.845, 4.063, 10.507], [5.22, 10.531, 5.871], [3.509, 2.933, 6.132], [5.313, 4.241, 7.467], [5.863, 0.673, 9.557], [10.858, 5.134, 2.083], [9.89, 6.392, 3.812], [9.481, 5.975, 7.623], [7.581, 4.341, 6.887], [3.17, 9.101, 4.382], [10.159, 2.5, 1.302], [7.631, 6.702, 9.362], [0.957, 1.876, 5.621], [1.161, 6.451, 8.518], [0.906, 9.607, 3.956], [5.934, 6.075, 2.175], [1.813, 5.486, 5.934], [9.934, 0.889, 6.429], [3.63, 9.904, 7.586], [3.868, 6.372, 4.441], [6.196, 6.292, 6.741], [9.377, 9.385, 3.506], [1.991, 3.091, 1.047], [10.365, 1.486, 3.446], [5.69, 2.35, 4.732], [5.127, 3.0, 9.787], [10.825, 8.516, 1.997], [1.409, 7.719, 0.286], [1.721, 3.558, 7.826], [3.69, 1.498, 8.839], [4.978, 8.264, 6.44], [6.745, 0.444, 3.841], [5.875, 8.758, 3.929], [3.303, 4.741, 9.274], [4.237, 1.313, 0.349], [1.397, 6.417, 3.476], [10.022, 3.897, 5.84], [1.177, 0.566, 7.613], [0.623, 0.569, 1.545], [2.423, 7.999, 6.814], [8.729, 10.068, 0.911], [2.413, 4.032, 4.135], [0.275, 4.313, 10.158], [5.937, 7.167, 0.08], [7.625, 9.684, 5.715], [8.287, 8.367, 7.463], [10.371, 10.837, 10.252], [4.832, 4.187, 3.058], [2.307, 8.797, 2.198], [8.446, 7.505, 5.238], [8.057, 10.618, 9.599], [4.723, 4.539, 0.749], [1.891, 9.192, 8.848], [8.028, 2.209, 4.753]], "Si": [[2.46, 5.648, 4.402], [8.869, 7.254, 8.462], [6.393, 10.029, 4.747], [9.171, 4.458, 7.105]], "Ti": [[9.778, 2.116, 5.063], [3.882, 3.425, 8.229], [1.821, 3.449, 6.005], [4.096, 2.897, 4.088], [2.737, 1.522, 1.286]]}}, "structure_relaxed_by_dft": {"cubic_cell_side_angstrom": 10.879, "positions_angstrom": {"Al": [[1.597, 4.831, 9.051], [4.482, 7.977, 4.559], [0.836, 7.898, 9.57], [2.408, 0.247, 8.81], [1.117, 6.863, 6.777], [8.869, 8.744, 1.973], [0.404, 3.846, 1.061]], "B": [[5.588, 7.352, 7.346], [0.584, 0.324, 0.157], [0.121, 5.968, 3.108], [5.519, 3.715, 0.062], [9.735, 7.118, 4.962], [9.887, 3.961, 9.652], [10.695, 9.278, 3.285], [2.168, 9.198, 3.553], [7.83, 3.164, 10.634], [5.159, 4.991, 1.986], [9.081, 10.495, 10.566], [6.392, 7.2, 9.693], [10.606, 1.543, 2.144], [4.792, 1.544, 9.896], [1.26, 8.327, 1.478], [2.613, 8.936, 7.723], [0.44, 1.018, 6.667], [6.594, 6.947, 1.306], [7.222, 0.808, 9.716], [6.817, 1.692, 4.424], [8.173, 8.526, 6.116], [4.632, 9.674, 6.669], [6.37, 4.96, 7.05]], "O": [[3.381, 1.618, 3.035], [5.526, 7.621, 8.673], [10.745, 7.454, 5.795], [6.789, 3.547, 0.553], [7.886, 2.009, 9.957], [10.008, 7.96, 9.376], [9.761, 3.575, 8.367], [7.757, 7.509, 1.654], [1.848, 0.471, 10.516], [8.861, 4.074, 10.521], [5.23, 10.547, 5.877], [3.527, 2.916, 6.128], [5.289, 4.276, 7.453], [5.884, 0.683, 9.571], [0.037, 5.172, 2.046], [9.895, 6.384, 3.798], [9.484, 5.976, 7.641], [7.578, 4.34, 6.921], [3.193, 9.115, 4.389], [10.19, 2.519, 1.323], [7.643, 6.734, 9.372], [0.97, 1.879, 5.655], [1.169, 6.456, 8.534], [0.917, 9.633, 3.979], [5.926, 6.098, 2.181], [1.829, 5.491, 5.959], [9.967, 0.875, 6.445], [3.632, 9.921, 7.596], [3.869, 6.379, 4.459], [6.207, 6.31, 6.752], [9.396, 9.425, 3.526], [1.995, 3.08, 1.037], [10.401, 1.502, 3.467], [5.706, 2.391, 4.703], [5.16, 3.021, 9.783], [10.842, 8.513, 2.037], [1.388, 7.74, 0.294], [1.733, 3.568, 7.831], [3.699, 1.507, 8.855], [4.976, 8.278, 6.447], [6.718, 0.443, 3.839], [5.882, 8.765, 3.933], [3.303, 4.732, 9.296], [4.257, 1.35, 0.346], [1.39, 6.43, 3.503], [10.013, 3.891, 5.849], [1.196, 0.57, 7.65], [0.624, 0.58, 1.549], [2.391, 8.028, 6.815], [8.786, 10.066, 0.91], [2.4, 4.039, 4.147], [0.281, 4.31, 10.167], [5.955, 7.203, 0.086], [7.636, 9.7, 5.71], [8.3, 8.371, 7.459], [10.413, 10.856, 10.269], [4.78, 4.203, 3.024], [2.307, 8.821, 2.208], [8.457, 7.517, 5.231], [8.082, 10.623, 9.623], [4.725, 4.57, 0.723], [1.899, 9.202, 8.872], [8.041, 2.165, 4.777]], "Si": [[2.457, 5.658, 4.42], [8.886, 7.27, 8.471], [6.399, 10.04, 4.746], [9.172, 4.459, 7.12]], "Ti": [[9.785, 2.105, 5.084], [3.895, 3.432, 8.238], [1.844, 3.445, 6.014], [4.097, 2.908, 4.076], [2.76, 1.523, 1.289]]}}, "run_times": ["melt and quench on the learned potential PET-MAD-S 1.6 (with VASP's single points, to correct its pressure), 6 runs (99 to 102 atoms): 8,698 to 19,456 s each on 4 vCPUs (AMD EPYC).", "r²SCAN+rVV10 relaxation in VASP, 6 runs (99 to 102 atoms): 386 to 2,133 s each on 16 vCPUs (AMD EPYC).", "r²SCAN response to a field in VASP, 4 runs (99 to 102 atoms): 666 to 1,868 s each on 16 vCPUs (AMD EPYC, Intel Xeon).", "r²SCAN response to a field in VASP (again, by damped steps, as the Born charges had missed their sum rule), 2 runs (99 atoms): 2,324 to 2,657 s each on 16 vCPUs (AMD EPYC).", "r²SCAN+rVV10 force constants in VASP, 4 runs (99 to 102 atoms): 571 to 822 s each on 16 vCPUs (AMD EPYC, Intel Xeon).", "r²SCAN+rVV10 elastic constants in VASP, 6 runs (99 to 102 atoms): 805 to 1,312 s each on 16 vCPUs (AMD EPYC, Intel Xeon).", "HSE06 levels in VASP, 4 runs (99 to 102 atoms): 132 to 157 s each on 16 vCPUs (AMD EPYC, Intel Xeon).", "r²SCAN optical spectrum in VASP, 4 runs (99 to 102 atoms): 400 to 913 s each on 16 vCPUs (AMD EPYC, Intel Xeon)."]}